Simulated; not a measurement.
{"material": "amorphous SiO₂/largely crystalline HfO₂ with an oxide layer of 50% Ge and 50% Ti", "family": "dipole layers between amorphous silica and largely crystalline hafnia", "design": {"dopant": "Ge", "codopant": "Ti", "share": 50}, "added_cations_1e14_per_cm2": {"Ge": 3.63, "Ti": 3.63}, "method": "Learned potentials made this structure. NEP89 quenched the two films, and PET-MAD relaxed them, and then, with every mass set to 25 u, melted the middle of the stack at 5000 K, held it at 3200 K for 4.5 ps, cooled it to 1400 K in 9 ps and then to 100 K, and relaxed it. r²SCAN at 500 eV (PAW, Γ point, dipole correction) then relaxed it for up to 12 steps, towards 0.12 eV/Å. Atoms tagged 0 stayed where the potentials put them, and those tagged 2 moved as one body. The undoped stacks' and crystalline oxides' values were calculated beforehand in the DFT code, with the same PAW files. A threshold shift is the vacuum step of a blank, which is the same stack with a layer of HfO₂, less this stack's.", "check_against_measurements": "This method missed its check: for six elements, differences between mean shifts were 0.32 V off, where 0.25 was allowed and predicting no change gives 0.44. That supports a large change's direction, and not its size. The other quantities are unchecked. No measured shift was compared for Ge. Measured with Ti alone, in other stacks: about +0.25 V for 1 nm of its oxide (Maeng et al., Applied Physics Letters 96, 082905, 2010).", "limits": "There is no silicon channel, gate metal or fixed charge, and the layer was put at the interface by hand. The potentials have no explicit long-range electrostatics. PET-MAD's energies favour large dipoles more than r²SCAN's do, so it probably exaggerates differences between layers. The slab's free faces can set its gap. The melt's height is fixed by an assumed volume for each oxide, which the added thickness mostly repeats.", "note": "This is one small glass. Its step scatters from glass to glass by 0.6 to 1.2 V, depending on the layer, so only the mean of many is a prediction. A state's shares are as the DFT code divides it among the atoms, and another division would give other shares.", "zero_of_the_shifts": "The blank only adds HfO₂ to HfO₂, which should shift nothing, yet its vacuum step lies 0.26 ± 0.05 V from that of the stack with no layer, for an unknown cause. So the zero of these shifts is unsure by about that much, and those from the blank were mostly more negative than the measured ones. This layer's mean shift is negative from the blank and positive from the stack with no layer, so the calculation doesn't show which way it moves a threshold.", "threshold_shift_of_all_cells_V": {"mean": -0.12, "standard_error": 0.07, "cells": 124, "mean_from_the_stack_with_no_layer": 0.134}, "r2SCAN": {"vacuum_step_hafnia_less_silica_eV": -1.476, "slab_gap_eV": 3.474, "highest_filled_state_shares": {"Si": 0.0, "O": 0.95, "Hf": 0.04, "Ge": 0.0, "Ti": 0.0}, "lowest_empty_state_shares": {"Si": 0.01, "O": 0.24, "Hf": 0.01, "Ge": 0.01, "Ti": 0.74}, "threshold_shift_V": 0.235, "largest_force_left_eV_per_angstrom": 0.104, "dopants": {"Ge": {"effective_coordination_number": 4.72, "oxygen_bond_angstrom": 1.813, "share_of_its_oxygens_on_Si": 0.0, "share_of_its_oxygens_on_Hf": 0.78}, "Ti": {"effective_coordination_number": 4.32, "oxygen_bond_angstrom": 1.869, "share_of_its_oxygens_on_Si": 0.4, "share_of_its_oxygens_on_Hf": 0.33}}, "Si_O_Si_bridges": 41, "oxygens_on_one_Si": 14, "O_O_bonds": 0}, "structure_from_the_learned_potentials": {"cell_angstrom": [10.5, 10.5, 29.0], "elements": "Si Si O O O O Si Si O Si Si Si O O Si O O O O O Si Si Si O Si Si O O Si Si O Si O O O O O Si Si O O O O O O O O O O O Si O Si O O O Si O O O Si O O O O O O O O Si Si O O O O O Hf Hf Hf O O O Hf O O O O O Hf O Hf O Hf O O O O Hf O O Hf O Hf Hf Hf O O Hf Hf O Hf O O O O O Hf O O O O O Hf Hf Hf O Hf O Hf O O O O O O Hf O O O O O Hf O Hf O Ge O O O O O Ti O Ti O O O O O Ge Ti O O Ge Ti O O Ge", "tags": "111011101000100000101010100111110001000011100110010010100101111001100101112111111212122221212121122212221112112222121112212121122211112222221121111111111111111111111111", "positions_angstrom": [[3.798, 1.53, 12.488], [8.288, 0.926, 9.23], [1.531, 5.915, 9.737], [2.651, 1.291, 7.241], [5.933, 6.452, 11.584], [0.528, 5.973, 12.201], [4.306, 8.934, 12.261], [8.625, 1.405, 6.132], [6.485, 7.505, 14.735], [2.862, 2.906, 7.172], [1.826, 6.92, 8.524], [10.411, 3.842, 6.082], [4.38, 3.285, 18.034], [6.499, 3.457, 7.405], [7.624, 4.631, 7.449], [4.256, 3.054, 6.25], [7.015, 5.874, 6.625], [8.949, 10.359, 5.709], [9.24, 8.092, 14.799], [7.37, 8.236, 5.583], [0.131, 10.476, 11.127], [3.783, 0.12, 7.279], [3.3, 3.482, 10.297], [3.461, 9.398, 6.248], [6.963, 7.698, 11.659], [7.291, 8.768, 8.79], [8.755, 1.414, 7.775], [5.8, 2.505, 15.574], [9.756, 1.456, 13.747], [8.266, 3.943, 10.247], [10.294, 0.377, 14.852], [5.752, 4.882, 11.791], [2.096, 7.242, 5.378], [6.136, 8.044, 7.9], [7.091, 1.838, 5.646], [3.203, 3.458, 15.892], [9.135, 4.276, 6.995], [0.604, 6.722, 5.866], [6.324, 7.329, 6.436], [3.176, 3.6, 8.63], [0.895, 1.937, 17.111], [10.257, 1.106, 12.262], [8.032, 2.341, 9.996], [7.843, 4.937, 9.013], [9.776, 2.42, 5.5], [7.507, 8.016, 10.169], [1.594, 8.425, 9.103], [1.421, 3.504, 6.665], [3.222, 7.095, 7.701], [9.825, 4.323, 10.567], [3.409, 7.758, 6.223], [8.639, 8.682, 7.83], [7.824, 7.874, 15.554], [4.869, 7.239, 5.714], [3.524, 8.612, 10.872], [10.0, 7.893, 5.601], [8.78, 8.806, 6.182], [1.628, 0.076, 10.476], [7.026, 10.352, 9.037], [7.217, 4.188, 11.487], [0.776, 5.039, 10.895], [6.166, 9.581, 20.036], [1.896, 3.87, 11.036], [5.224, 0.85, 7.054], [3.758, 9.966, 8.74], [9.611, 2.536, 19.209], [4.551, 4.41, 10.807], [0.204, 5.249, 5.245], [0.657, 6.54, 7.483], [2.634, 9.445, 9.812], [5.748, 2.313, 6.533], [9.487, 0.148, 9.997], [7.995, 6.514, 16.419], [0.137, 7.562, 17.48], [7.879, 2.524, 23.75], [5.05, 0.558, 17.528], [7.639, 6.113, 18.317], [5.319, 4.268, 19.567], [4.97, 7.665, 19.538], [2.954, 0.853, 18.863], [4.023, 5.884, 18.963], [2.63, 6.029, 23.743], [0.05, 7.921, 19.565], [10.321, 2.527, 23.692], [1.005, 9.553, 20.072], [7.881, 6.023, 23.745], [2.623, 9.528, 23.747], [10.275, 7.78, 21.736], [9.026, 7.776, 23.322], [5.938, 8.88, 12.131], [6.439, 9.524, 22.222], [1.367, 2.566, 20.093], [9.027, 0.773, 23.324], [0.925, 6.157, 20.121], [7.552, 4.271, 21.933], [9.558, 5.332, 18.345], [7.326, 1.037, 18.579], [3.773, 0.775, 23.322], [5.025, 0.774, 21.738], [7.554, 0.772, 21.936], [1.763, 2.198, 15.326], [5.026, 7.773, 21.736], [3.773, 7.777, 23.319], [3.776, 4.276, 23.324], [10.415, 9.309, 16.183], [8.566, 7.818, 19.29], [1.537, 4.68, 17.956], [1.19, 6.029, 22.216], [7.692, 9.529, 18.434], [6.362, 6.018, 20.074], [6.439, 6.023, 22.221], [7.553, 7.776, 21.934], [5.025, 4.275, 21.739], [10.277, 0.775, 21.737], [3.691, 7.948, 13.38], [10.322, 6.028, 23.69], [10.22, 7.581, 13.05], [7.216, 4.029, 18.758], [1.527, 9.892, 17.264], [2.303, 7.78, 21.928], [2.304, 0.779, 21.931], [3.828, 9.067, 18.837], [6.438, 2.521, 22.222], [0.844, 0.925, 18.827], [1.187, 9.529, 22.217], [3.726, 8.791, 16.154], [4.869, 0.679, 19.594], [10.317, 9.529, 23.692], [1.19, 2.528, 22.219], [2.628, 2.528, 23.748], [9.688, 10.053, 18.185], [5.761, 5.343, 16.974], [8.59, 2.864, 16.668], [4.204, 6.056, 15.215], [5.064, 9.524, 23.69], [9.026, 4.273, 23.32], [5.07, 2.524, 23.696], [5.072, 6.028, 23.696], [7.875, 9.525, 23.755], [2.304, 4.278, 21.933], [2.101, 6.365, 16.286], [0.35, 4.207, 19.575], [10.276, 4.274, 21.734], [3.572, 5.146, 17.004], [5.723, 2.411, 20.163], [8.126, 2.55, 18.328], [1.17, 8.275, 14.704], [10.244, 5.134, 15.648], [3.253, 0.929, 16.008], [3.877, 10.437, 12.611], [7.963, 9.236, 16.448], [6.024, 5.761, 15.178], [7.538, 4.494, 14.669], [9.099, 3.787, 15.26], [3.623, 2.013, 10.924], [8.224, 2.019, 13.899], [8.305, 7.38, 12.494], [2.653, 2.021, 13.502], [5.334, 2.007, 12.897], [3.314, 10.068, 17.357], [6.472, 2.877, 13.945], [0.058, 9.055, 11.882], [6.357, 7.837, 18.143], [4.467, 2.116, 16.64], [2.952, 7.679, 15.024], [5.524, 4.575, 13.399], [0.023, 2.837, 14.294], [0.51, 5.866, 17.046]]}, "structure_after_r2SCAN": {"cell_angstrom": [10.5, 10.5, 29.0], "elements": "Si Si O O O O Si Si O Si Si Si O O Si O O O O O Si Si Si O Si Si O O Si Si O Si O O O O O Si Si O O O O O O O O O O O Si O Si O O O Si O O O Si O O O O O O O O Si Si O O O O O Hf Hf Hf O O O Hf O O O O O Hf O Hf O Hf O O O O Hf O O Hf O Hf Hf Hf O O Hf Hf O Hf O O O O O Hf O O O O O Hf Hf Hf O Hf O Hf O O O O O O Hf O O O O O Hf O Hf O Ge O O O O O Ti O Ti O O O O O Ge Ti O O Ge Ti O O Ge", "tags": "111011101000100000101010100111110001000011100110010010100101111001100101112111111212122221212121122212221112112222121112212121122211112222221121111111111111111111111111", "positions_angstrom": [[3.919, 1.491, 12.363], [8.3, 0.911, 9.221], [1.565, 5.88, 9.716], [2.651, 1.291, 7.241], [6.005, 6.436, 11.517], [0.598, 5.897, 12.176], [4.42, 8.903, 12.163], [8.625, 1.405, 6.132], [6.606, 7.497, 14.552], [2.862, 2.906, 7.172], [1.826, 6.92, 8.524], [10.411, 3.842, 6.082], [4.503, 3.24, 17.858], [6.499, 3.457, 7.405], [7.624, 4.631, 7.449], [4.256, 3.054, 6.25], [7.015, 5.874, 6.625], [8.949, 10.359, 5.709], [9.388, 8.033, 14.685], [7.37, 8.236, 5.583], [0.178, 10.444, 11.031], [3.783, 0.12, 7.279], [3.337, 3.457, 10.271], [3.461, 9.398, 6.248], [7.057, 7.662, 11.611], [7.291, 8.768, 8.79], [8.755, 1.414, 7.775], [5.96, 2.496, 15.418], [9.838, 1.421, 13.622], [8.291, 3.924, 10.225], [10.292, 0.303, 14.7], [5.786, 4.879, 11.749], [2.096, 7.242, 5.378], [6.136, 8.044, 7.9], [7.091, 1.838, 5.646], [3.383, 3.492, 15.692], [9.135, 4.276, 6.995], [0.604, 6.722, 5.866], [6.324, 7.329, 6.436], [3.176, 3.6, 8.63], [1.035, 1.896, 16.928], [10.335, 1.085, 12.142], [8.056, 2.322, 9.994], [7.843, 4.937, 9.013], [9.776, 2.42, 5.5], [7.588, 7.983, 10.125], [1.588, 8.414, 9.11], [1.421, 3.504, 6.665], [3.222, 7.095, 7.701], [9.854, 4.292, 10.533], [3.409, 7.758, 6.223], [8.639, 8.682, 7.83], [7.938, 7.864, 15.374], [4.869, 7.239, 5.714], [3.573, 8.582, 10.816], [10.0, 7.893, 5.601], [8.78, 8.806, 6.182], [1.681, 0.085, 10.42], [7.026, 10.352, 9.037], [7.245, 4.153, 11.474], [0.818, 4.983, 10.858], [6.309, 9.549, 19.827], [1.929, 3.81, 11.014], [5.224, 0.85, 7.054], [3.758, 9.966, 8.74], [9.771, 2.481, 19.023], [4.57, 4.403, 10.791], [0.204, 5.249, 5.245], [0.657, 6.54, 7.483], [2.654, 9.424, 9.79], [5.748, 2.313, 6.533], [9.516, 0.11, 9.925], [8.079, 6.483, 16.216], [0.272, 7.516, 17.285], [8.034, 2.507, 23.529], [5.214, 0.536, 17.311], [7.783, 6.074, 18.126], [5.483, 4.239, 19.341], [5.113, 7.644, 19.336], [3.119, 0.823, 18.677], [4.16, 5.863, 18.793], [2.784, 6.012, 23.522], [0.196, 7.908, 19.348], [10.476, 2.51, 23.472], [1.176, 9.521, 19.869], [8.036, 6.006, 23.524], [2.777, 9.511, 23.526], [10.43, 7.762, 21.515], [9.18, 7.759, 23.101], [6.051, 8.879, 12.041], [6.594, 9.507, 22.001], [1.536, 2.56, 19.877], [9.181, 0.756, 23.104], [1.054, 6.134, 19.896], [7.707, 4.253, 21.712], [9.703, 5.268, 18.094], [7.471, 0.995, 18.394], [3.928, 0.758, 23.102], [5.18, 0.757, 21.517], [7.709, 0.754, 21.716], [1.927, 2.263, 15.173], [5.18, 7.756, 21.515], [3.928, 7.76, 23.099], [3.93, 4.259, 23.103], [10.546, 9.288, 16.027], [8.711, 7.76, 19.085], [1.69, 4.643, 17.74], [1.344, 6.012, 21.996], [7.83, 9.479, 18.243], [6.514, 6.002, 19.857], [6.594, 6.006, 22.0], [7.708, 7.758, 21.714], [5.18, 4.257, 21.518], [10.431, 0.758, 21.516], [3.848, 7.86, 13.241], [10.477, 6.011, 23.469], [10.338, 7.547, 12.945], [7.405, 3.981, 18.605], [1.666, 9.858, 17.088], [2.458, 7.762, 21.707], [2.459, 0.761, 21.71], [3.973, 9.015, 18.6], [6.593, 2.504, 22.002], [1.003, 0.898, 18.645], [1.341, 9.511, 21.996], [3.859, 8.815, 15.934], [5.047, 0.675, 19.372], [10.472, 9.511, 23.471], [1.345, 2.51, 21.998], [2.783, 2.511, 23.527], [9.832, 9.983, 18.026], [5.942, 5.266, 16.881], [8.731, 2.834, 16.482], [4.385, 6.106, 15.168], [5.219, 9.507, 23.469], [9.181, 4.255, 23.099], [5.225, 2.507, 23.475], [5.226, 6.011, 23.475], [8.029, 9.507, 23.534], [2.459, 4.26, 21.712], [2.216, 6.322, 16.078], [0.498, 4.175, 19.358], [10.431, 4.256, 21.513], [3.691, 5.135, 16.86], [5.891, 2.396, 19.952], [8.284, 2.503, 18.142], [1.304, 8.278, 14.534], [10.373, 5.116, 15.426], [3.37, 0.945, 15.847], [4.003, 10.405, 12.538], [8.075, 9.217, 16.269], [6.189, 5.754, 15.094], [7.668, 4.482, 14.488], [9.224, 3.765, 15.071], [3.705, 1.968, 10.807], [8.325, 2.028, 13.738], [8.407, 7.331, 12.42], [2.771, 1.999, 13.357], [5.442, 2.012, 12.736], [3.451, 10.055, 17.166], [6.584, 2.885, 13.779], [0.126, 9.012, 11.759], [6.496, 7.804, 17.933], [4.617, 2.093, 16.455], [3.072, 7.659, 14.867], [5.572, 4.575, 13.353], [0.144, 2.774, 14.158], [0.627, 5.823, 16.845]]}, "run_times": ["melt and quench of 2 cells with the learned potential PET-MAD, 64 runs (168 atoms): 2,103 to 5,665 s each on 4 vCPUs (AMD EPYC, Intel Xeon).", "r²SCAN relaxation, 126 runs (168 atoms): 106 to 608 s each on 16 vCPUs (AMD EPYC, Intel Xeon).", "HSE06 single point, 4 runs (168 atoms): 455 to 755 s each on 16 vCPUs (AMD EPYC)."]}